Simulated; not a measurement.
{"formula": "PbZrO3", "space_group": "R-3c", "property": "dielectric response", "method": {"name": "r²SCAN perturbation theory, at 0 K", "program": "dft", "known_error": "In our tests of r²SCAN on salts of Pb or Bi, without spin–orbit coupling, no electronic permittivity under 10 was compared with a measurement."}, "notes": ["The indices and the reflectance, at normal incidence, hold well below the gap and above the vibrations, and the polarisability is by Clausius and Mossotti's relation. A single permittivity is a mean over directions, and the single index and the reflectance follow from the mean electronic permittivity. The principal indices are listed lowest first, and the birefringence is their spread.", "Tensors have x along a and y in the plane of a and b, and a Born tensor is that of the atom at its site's listed position, with a row for each direction of the field.", "The listed frequencies are harmonic, at Γ and transverse, with each degenerate set given once, and a negative one is imaginary. Stability away from Γ wasn't calculated.", "The remaining notes are on the crystal's structure and ground state.", "The gap in r²SCAN is typically 20 to 30% too narrow, by our tests.", "With spin–orbit coupling a gap in r²SCAN is usually too narrow, so it needn't be nearer the real one than the gap without."], "caution": "The crystal's structure or ground state is in some doubt; see the notes after the results.", "values": {"static_permittivity": null, "electronic_permittivity": 5.97, "ionic_permittivity": null, "refractive_index": 2.44, "principal_refractive_indices": [2.418, 2.455, 2.455], "birefringence": 0.037, "reflectance_below_the_gap": 0.176, "electronic_polarisability_Å3_per_formula_unit": 10.5, "static_permittivity_tensor": null, "electronic_permittivity_tensor": [[6.03, 0, 0], [0, 6.03, 0], [0, 0, 5.85]], "born_charges_e": [{"site": "Pb", "mean": 3.64, "tensor": [[3.8, 0, 0], [0, 3.8, 0], [0, 0, 3.31]]}, {"site": "Zr", "mean": 5.93, "tensor": [[6.04, 0.11, 0], [-0.11, 6.04, 0], [0, 0, 5.73]]}, {"site": "O", "mean": -3.19, "tensor": [[-2.72, 0, 0], [0, -3.84, -1.06], [0, -1.03, -3.01]]}], "infrared_active_frequencies_cm-1": [-80, 30, 172, 177, 190, 291, 463, 489], "permittivity_that_each_adds": null, "other_optical_frequencies_cm-1": [-30, 19, 110, 252, 276, 297, 302, 333, 538, 781], "highest_polar_longitudinal_frequency_cm-1": 649}, "measured": ["Measured on PbZrO3 (Pbam): electronic permittivity 4.8.", "Measured on PbZrO3 (Pbam): refractive index 2.16 (at 589 nm, least principal value)."], "structure": {"cell": {"a": 5.864, "c": 14.259}, "sites": [["Pb", "6a", 0, 0, 0.25], ["Zr", "6b", 0, 0, 0], ["O", "18e", 0.4346, 0, 0.25]], "relaxed_in": "r²SCAN", "starting_structure": "a calculated one from the Open Quantum Materials Database"}, "ground_state": {"method": "r²SCAN", "program": "dft", "energy_above_hull_meV_per_atom": 50, "magnetic_order": "none"}, "notes_on_the_results": {"notes": ["The static permittivity is too unsure to count as a result. A vibration at Γ is imaginary, at 80i cm⁻¹, so in r²SCAN the crystal would distort, unless zero-point motion or heat holds it. The ions' response holds only at a minimum. Moving the atoms along the vibration at 80i cm⁻¹ would lower the space group to R3c. From the electrons and the real vibrations alone, the static permittivity would be 575 in the plane of a and b and 26.4 along c, with a mean of 392.", "The lowest optical vibration's kinetic energy is 61% O and 31% Pb, and the highest one's 100% O.", "The structure's symmetry forbids piezoelectricity.", "The remaining notes are on the crystal's structure and ground state.", "Another structure of this formula, a measured one (COD 2003071) in space group Pbam, lies 16 meV per atom below the crystal."]}, "run_times": {"this_property": ["r²SCAN DFPT Γ-point phonons, permittivity and Born charges with their ground state (10 atoms, 4×4×4 k-mesh, further k-points of its own for the field's response): 18 s on 16 vCPUs (AMD EPYC)."]}}